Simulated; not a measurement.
{"property": "adsorption energy", "adsorbate": "HCOOH", "adsorbate_name": "formic acid", "adsorbate_formula": "CH2O2", "surface": "bare bixbyite In₂O₃(111)", "series": ["Adsorption of HCOOH on bare oxides, changing the oxide", "Adsorption of HCOOH on bixbyite In₂O₃(111), changing how the surface is ended"], "definition": "The energy of the slab with one adsorbate, less those of the relaxed clean slab and the free adsorbate, so that a negative one means binding. It has no zero-point, thermal or spin–orbit term.", "method": "Plane-wave PAW DFT, with a dipole correction and Gaussian smearing of 0.01 eV, extrapolated to none. r²SCAN+rVV10 relaxed the slabs at a cutoff of 570 eV with the Γ point. rev-vdW-DF2, RPBE-D3, HSE06-D3 and ωB97M-V are self-consistent single points on those structures, at 510 eV (570 for ωB97M-V). D3 is the dftd3 library's, with zero damping for RPBE and Becke–Johnson damping for HSE06. The free adsorbate is in a box, at Γ. The DFT code's cutoffs are the middle of a smooth edge, and its single points have its search for lower electronic states. The slab's runs have no spin, and that with the adsorbate was tested for a magnetic state.", "slab": "The slab was cut from the bulk crystal, with 3 trilayers, of which the lowest is held. Its back is bare and relaxed. Its cell has 72 O and 48 In, and one adsorbate on one side, which is 0.56 per nm².", "search": "The learned potential PET-MAD with D3 proposed poses from 80 starts and 48 further moves, and a second search proposed other sites for a product. DFT took a few steps in 12 trials, and went on to relax 6. The search was for the whole molecule, and didn't look for its reactions, whose products may lie much lower. Starts were put in contact, so a barrier may lie between the gas and a structure here.", "known_errors": "Against 25 measured energies of small molecules on bare MgO, TiO₂ and ZnO, r²SCAN+rVV10 passed our check. It missed them by 0.12 eV on average (20% of their mean), always binding too strongly, and changes between like cases by 0.08 eV (23%). The other methods' errors in the energies were 9% in rev-vdW-DF2, 17% in RPBE-D3, 24% in HSE06-D3 and 19% in ωB97M-V. In 76 adsorptions of molecules on silicon and, less often, its oxide and nitride, mostly weak ones, the mean differences from our values corrected to CCSD(T) were 8% (0.05 eV) for r²SCAN+rVV10, 10% for rev-vdW-DF2, 12% for ωB97M-V, 15% for RPBE-D3 and 17% for HSE06-D3. In 70 random cases, two searches that were at least as thorough as this one differed by over 0.05 eV in five (by up to 1.2 eV, or about 50%), and in a sixth only one of them found a minimum with the molecule whole. So a lower structure is missed in a few per cent or more. In 25 cases, 1.3 to 2 times the area moved the energy by 0.02 eV on average (1%), and 0.19 at most. In 27 cases on nine crystalline faces, a slab half as thick again moved it by 0.01 eV on average (1%) and 0.08 at most, but on rutile TiO₂(110) the thickness moved it by up to 0.3 eV (12%).", "adsorption_energy_eV": {"r²SCAN+rVV10": -1.15, "rev-vdW-DF2": -0.82, "RPBE-D3": -0.53, "HSE06-D3": -1.17, "ωB97M-V": -1.21}, "agreement": "The 5 functionals agree on the sign. They span 0.68 eV, or 59% of r²SCAN+rVV10's value.", "lower_product_from_another_start": {"about": "So in r²SCAN+rVV10 the whole adsorbate is at best metastable. The barrier to this wasn't calculated and may be high, and other products may lie lower.", "binding": "It is split into CHO2 (bonded to the surface's In) and H (bonded to the surface's O). Within the adsorbate 1 O–H bond opened.", "energy_from_the_same_zero_eV": {"r²SCAN+rVV10": -2.74, "rev-vdW-DF2": -2.26, "RPBE-D3": -2.02, "HSE06-D3": -2.65, "ωB97M-V": -2.79}}, "in_r²SCAN+rVV10": {"geometry": {"about": "A bond here is a distance within 0.4 Å of the sum of two covalent radii, or 0.3 Å with H.", "binding": "Its C is bonded to 1 O of the surface; 1 of its O is bonded to 2 In of the surface. Within the slab 2 In–O bonds opened.", "bonds_to_the_surface": {"adsorbate C (which had bonds to 1 H and 2 O) to surface O (which had bonds to 3 In)": {"ang": [1.35], "bond_index_ICOBI": [1.09]}, "adsorbate O (which had bonds to 1 C) to surface In (which had bonds to 6 O)": {"ang": [2.17, 2.19], "bond_index_ICOBI": [0.39, 0.37]}}, "height_of_its_lowest_O_over_the_outermost_O_ang": -0.19, "its_most_changed_bonds_free_and_adsorbed_ang": {"C–O": [[1.197, 1.43], [1.343, 1.413]], "O–H": [[0.97, 0.964]], "C–H": [[1.098, 1.1]]}, "angles_free_and_adsorbed_deg": {"at its bonded C": [[109.5, 125.1, 125.4], [104.6, 107.9, 109.3]]}, "largest_move_in_the_slab_but_for_H_ang": {"O": 2.09}, "shortest_distance_to_its_periodic_images_ang": 12.08}, "parts_of_the_energy_eV": {"straining_the_slab": 3.5, "straining_the_adsorbate": 3.42, "joining_the_two_in_those_shapes": -8.07}, "rVV10's_term_within_the_whole_eV": -0.24, "bader_charges_e": {"net_on_the_adsorbate's_atoms": -0.12, "at_its_closest_bonds_before_and_after": {"adsorbate C (which had bonds to 1 H and 2 O)": [1.7, 1.62], "surface O (which had bonds to 3 In)": [-1.24, -1.23], "adsorbate O (which had bonds to 1 C)": [-1.21, -1.23], "surface In (which had bonds to 6 O)": [1.94, 1.96]}}, "dipole_of_the_free_adsorbate_debye": 1.55, "shift_of_the_vacuum_level_on_adsorption_eV": 0.12, "vibrations": {"about": "Harmonic and unscaled. The slab is fixed but for atoms bonded to the adsorbate (unless 6.5 or more times as heavy as their partner), so some modes are partly the slab's. The zero-point change is with all of it fixed. The adsorbed list has only modes with over 12% of their kinetic energy on the adsorbate. Modes against the surface are rough, and those under 100 cm⁻¹ aren't listed.", "free_per_cm": [3706, 3030, 1809, 1400, 1300, 1117, 1044, 693, 631], "adsorbed_per_cm": [3782, 2967, 1359, 1325, 1262, 1096, 1023, 907, 762, 625, 536, 390, 293, 240, 196, 123], "change_of_zero_point_energy_on_adsorption_eV": 0.07}, "other_relaxed_structures": [{"binding": "Its C is bonded to 1 O of the surface; 1 of its O is bonded to 2 In of the surface; 1 of its O is bonded to 1 In of the surface. Within the slab 2 In–O bonds opened.", "closest_bonds": ["adsorbate C (which had bonds to 1 H and 2 O) to surface O (which had bonds to 3 In), 1.32 Å", "adsorbate O (which had bonds to 1 C) to surface In (which had bonds to 5 O), 2.17 Å"], "energy_from_the_same_zero_eV": -1.14}], "structure": {"about": "In Å, from the slab's nearest atom, with z along the outward normal.", "cell_ang": [[14.324, 0.0, 0.0], [-7.162, 12.405, 0.0], [0.0, 0.0, 25.0]], "adsorbate": ["O 1.94 0.79 0.96", "C 1.28 -0.29 0.33", "O 2.06 -0.55 -0.84", "H 1.25 1.44 1.16", "H 1.34 -1.18 0.98"], "nearest_atoms_of_the_slab": ["O 0.00 0.00 0.00", "In 1.81 -2.25 -2.16", "In 3.63 0.69 -1.73", "In 0.19 0.88 -1.88", "O 3.54 -1.19 -3.03", "O 0.01 -1.05 -2.83", "O 1.95 1.54 -2.93", "O 0.14 3.00 -1.39", "O 3.67 2.68 -0.98", "O 3.37 -3.45 -1.35", "O 5.31 -0.40 -0.98", "O 0.25 -3.52 -1.48", "In 5.06 -2.26 -1.94"]}}, "orbital_levels_from_the_vacuum_eV": {"about": "A thin slab's edges differ from a thick crystal's, and may be those of either face. An empty level within 1.2 eV of the vacuum is left out.", "r²SCAN+rVV10": {"clean_slab_over_the_whole_zone": {"highest_filled": -6.5, "lowest_empty": -5.09}, "free_adsorbate": {"highest_filled": -7.23}, "with_the_adsorbate_on_the_mesh": {"highest_filled": -6.54, "lowest_empty": -5.17, "shares_of_those_on_the_adsorbate": [0.28, 0.01]}}, "HSE06": {"clean_slab_over_the_whole_zone": {"highest_filled": -7.18, "lowest_empty": -4.79}, "free_adsorbate": {"highest_filled": -8.21}, "with_the_adsorbate_on_the_mesh": {"highest_filled": -7.27, "lowest_empty": -4.92, "shares_of_those_on_the_adsorbate": [0.26, 0.01]}}}, "runs_below": "They are those on the slab with its adsorbate, and any that ran out of memory. The references' had like inputs, and are left out with their warnings. The first steps were stopped after six on purpose, which the DFT code can call a failure.", "run_times": ["search for poses with the learned potential PET-MAD-S 1.6.0 and D3 (125 atoms): 1,568 s on 16 vCPUs (AMD EPYC).", "r²SCAN+rVV10 first steps from several poses in the DFT code, 4 runs (125 atoms): 254 to 768 s each on 8 vCPUs (AMD EPYC, Intel Xeon).", "r²SCAN+rVV10 relaxation, 4 runs (125 atoms): 71 to 557 s each on 8 vCPUs (AMD EPYC, Intel Xeon).", "relaxations with a learned potential, and not DFT (125 atoms): 45 s on one shared H100.", "r²SCAN+rVV10 forces at displaced structures, for vibrations, in the DFT code (125 atoms): 3,067 s on 8 vCPUs (Intel Xeon).", "r²SCAN+rVV10 single point (125 atoms): 459 s on 8 vCPUs (Intel Xeon).", "run in the DFT code that needed more memory, 4 runs: 94 to 766 s each on 8 vCPUs (AMD EPYC, Intel Xeon).", "r²SCAN+rVV10 single point, 2 runs (125 atoms): 110 to 115 s each on 16 vCPUs (AMD EPYC, Intel Xeon).", "rev-vdW-DF2 and RPBE single points, 2 runs (125 atoms): 61 to 105 s each on 8 vCPUs (AMD EPYC, Intel Xeon).", "HSE06 single point, 2 runs (125 atoms): 560 to 656 s each on 8 vCPUs (Intel Xeon).", "ωB97M-V single point, 2 runs (125 atoms): 749 to 2,432 s each on 16 vCPUs (AMD EPYC, Intel Xeon)."]}